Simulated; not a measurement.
{"formula": "Zr3O3N2", "space_group": "Cm", "property": "Seebeck coefficient against doping and temperature", "of": {"carriers": "electrons"}, "method": {"name": "Boltzmann equation at a constant relaxation time, on r²SCAN's bands with spin–orbit coupling", "program": "The DFT code and BoltzTraP2 26.3.1", "known_error": "In our only tests with gaps over 1 eV in r²SCAN, on three oxides and TiCoSb, whose gaps reach 2.2 eV, it fell short of all 14 measured coefficients, typically by a third. Our checks add no k-points between the lines that a note describes, so a value can occasionally be off by several times what they show, above all where many bands cross near an edge, as in a supercell."}, "notes": ["Each mass is that of one parabolic band with as many electrons and the same conductivity or Seebeck coefficient.", "While one sign of carrier conducts, the coefficient depends on how the relaxation time changes with energy, and not on its length. The second set of values has scattering in proportion to the density of states, which in doped crystals missed measurements by more, nearly always falling short, and sometimes had the wrong sign.", "The highest power factor is sought among the dopings of 10¹⁷ to 10²¹ per cm³ that give the coefficient the carriers' own sign, and leave the Fermi level within 0.5 eV of the gap.", "Doping only moves the Fermi level in the static crystal's bands, which is crude at 10²¹ per cm³. Phonon drag and polarons are left out, and whether the crystal can be so doped or so heated isn't calculated.", "The remaining notes are on the crystal's structure and ground state.", "The gap in r²SCAN is typically 20 to 30% too narrow, by our tests."], "caution": "Some of these results are doubtful; see the notes after them.", "values": {"net_doping_per_cm3": [1e+18, 1e+19, 1e+20, 1e+21], "seebeck_coefficient_microvolt_per_K": {"300 K": [-564, -367, -181, -40], "600 K": [-648, -449, -254, -76], "900 K": [-689, -491, -294, -107]}, "seebeck_coefficient_with_scattering_by_density_of_states_microvolt_per_K": {"300 K": [-512, -316, -134, -50], "600 K": [-609, -412, -221, -71], "900 K": [-660, -462, -267, -85]}, "seebeck_coefficient_by_axis_microvolt_per_K": {"best conducting": {"300 K": [-568, -372, -186, -46], "600 K": [-655, -457, -262, -81], "900 K": [-696, -498, -300, -110]}, "second": {"300 K": [-544, -346, -156, 20], "600 K": [-603, -405, -206, -11], "900 K": [-637, -439, -240, -58]}, "third": {"300 K": [-560, -362, -172, 7], "600 K": [-623, -424, -227, -48], "900 K": [-667, -469, -272, -115]}}, "conductivity_over_relaxation_time_1e18_per_ohm_m_s": {"300 K": [0.029, 0.29, 2.8, 22], "600 K": [0.026, 0.26, 2.5, 21], "900 K": [0.023, 0.23, 2.3, 20]}, "conductivity_over_relaxation_time_by_axis_1e18_per_ohm_m_s": {"best conducting": {"300 K": [0.069, 0.69, 6.8, 60], "600 K": [0.065, 0.65, 6.4, 58], "900 K": [0.061, 0.61, 6.0, 54]}, "second": {"300 K": [0.014, 0.14, 1.3, 4.5], "600 K": [0.0099, 0.098, 0.91, 3.8], "900 K": [0.0071, 0.071, 0.66, 3.5]}, "third": {"300 K": [0.0035, 0.035, 0.34, 1.6], "600 K": [0.0028, 0.027, 0.26, 1.4], "900 K": [0.0022, 0.022, 0.21, 1.5]}}, "fermi_level_above_the_conduction_band_bottom_eV": {"300 K": [-0.1, -0.04, 0.03, 0.19], "600 K": [-0.27, -0.15, -0.02, 0.18], "900 K": [-0.45, -0.27, -0.08, 0.17]}, "conductivity_mass_in_electron_masses": {"300 K": [0.98, 0.98, 1.0, 1.3], "600 K": [1.1, 1.1, 1.1, 1.3], "900 K": [1.2, 1.2, 1.2, 1.4]}, "seebeck_mass_in_electron_masses": {"300 K": [1.7, 1.7, 1.8, 1.3], "600 K": [1.6, 1.6, 1.6, 1.3], "900 K": [1.5, 1.5, 1.5, 1.3]}, "highest_power_factor_over_relaxation_time_1e10_W_per_m_K2_s": {"300 K": 9.6, "600 K": 20, "900 K": 28}, "doping_at_that_power_factor_per_cm3": {"300 K": 2e+20, "600 K": 3e+20, "900 K": 4e+20}, "seebeck_coefficient_at_that_power_factor_microvolt_per_K": {"300 K": -138, "600 K": -167, "900 K": -176}, "gap_of_these_bands_eV": 3.07}, "structure": {"cell": {"a": 10.599, "b": 4.053, "c": 10.655, "beta": 90.39}, "sites": [["Zr", "2a", 0, 0, 0], ["Zr", "2a", 0.0025, 0, 0.3707], ["Zr", "2a", 0.0473, 0, 0.6823], ["Zr", "2a", 0.665, 0, 0.1903], ["Zr", "2a", 0.7147, 0, 0.4939], ["Zr", "2a", 0.7173, 0, 0.8711], ["O", "2a", 0.5504, 0, 0.0058], ["O", "2a", 0.6104, 0, 0.6866], ["O", "2a", 0.8093, 0, 0.046], ["O", "2a", 0.8124, 0, 0.3187], ["O", "2a", 0.8975, 0, 0.8155], ["O", "2a", 0.9018, 0, 0.5503], ["N", "2a", 0.0934, 0, 0.1785], ["N", "2a", 0.1531, 0, 0.8607], ["N", "2a", 0.1578, 0, 0.516], ["N", "2a", 0.5596, 0, 0.3595]], "relaxed_in": "r²SCAN", "starting_structure": "a calculated one from the Materials Project"}, "ground_state": {"method": "r²SCAN", "program": "dft", "energy_above_hull_meV_per_atom": 3, "magnetic_order": "none"}, "notes_on_the_results": {"notes": ["The bands have a gap of 3.07 eV, against a gap of 3.08 eV without spin–orbit coupling.", "Within 0.3 eV of their bottom, the conduction bands have minima at the zone-boundary point k = (1, 0, 0) (one valley) and at the zone-boundary point k = (1, 0, −0.5) (one valley, 0.30 eV higher). Here k is in the reciprocal axes of the conventional cell. Valleys with a barrier of under 15 meV between them count as one. Where two bands cross, the interpolation can make the crossing look like a valley.", "The sums count the calculated bands' states within 1.2 eV of the band edges, with BoltzTraP2's limit on the Fermi function's argument (fd._FD_XMAX) set to 60. For the second set, our script finds the mean squared velocity at each energy in bins of 0.005 meV, on up to eight randomly shifted k-meshes.", "BoltzTraP2 interpolated the bands from 1,773 k-points that symmetry leaves distinct, and misses further points near the edges by about 1 meV. The crystal's lattice planes lie up to 10.7 Å apart, so each k-point near a band edge was put on a line of 16 across the zone, at right angles to those planes. As a check, the sums were repeated with lines of half as many, and with a Fourier series that is smoother from one line to the next, each time with other random shifts. That changes the given tables of Seebeck coefficients and conductivities by 1% or less, with a coefficient's size taken as at least 86 μV/K and at most 500.", "The values without an axis are for grains of all orientations side by side. In so low a symmetry the axes are the conductivity's principal ones, which are found anew at each doping and temperature. It can conduct under 5% as well along the third as it does at best, so the coefficient there is of little use."]}, "run_times": {"this_property": ["r²SCAN+SOC single point with band energies, 9 runs (16 atoms, 48 k-points): from 37 s (bands at 50 k-points) to 5.3 min (bands at 232 k-points) on 16 vCPUs, summing to 28 min.", "BoltzTraP2, band interpolation and Boltzmann transport, 3 runs (16 atoms, 22 bands): from 26 s (896 irreducible k-points) to 57 s (1,773 irreducible k-points) on 4 vCPUs (AMD EPYC), summing to 2.1 min.", "BoltzTraP2, band interpolation and search for valleys (16 atoms, 22 bands, 384 irreducible k-points): 2 s on 4 vCPUs (AMD EPYC).", "Together these used 7.7 vCPU-hours."]}}